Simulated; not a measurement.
{"material": "Pmmn CuTe(001) on Pnma HfSi(001)", "family": "joints between two conductors", "design": {"substrate": "HfSi", "film": "CuTe", "fit": 1}, "method": "One abrupt interface between two stoichiometric slabs in vacuum, at 0 K, with the film strained to the substrate. Indices are on the axes of each space group's standard setting. Each crystal was relaxed beforehand in r²SCAN+rVV10 in VASP. The learned potential PET-MAD ranked its faces and endings, and with D3 chose the arrangement, and but for magnetic metals and some other magnets set the film's thinning and inner displacements and each slab's far face, which DFT holds as they are. r²SCAN+rVV10 in our DFT code (PAW, 480 eV, dipole correction) relaxed up to 6 Å on each side of the interface, and the same atoms of each slab alone, for up to three pairs of endings. The values are those of the pair with the highest work of separation less the cost of its two cuts, which is the potential's less what the bare slabs gain in DFT.", "check_against_measurements": {"summary": "The works were compared with published values for 30 pairs. The 6 pairs of solid elements, whose values rest on estimated surface energies, were 0.27 J/m² off (root mean square), but the 24 of a metal on a carbide, nitride or boride, mostly measured as liquid drops and then raised by 28% (the median by which the solid metals' calculated surface energies exceed their liquids' measured surface tensions), were 1.3 J/m² too high on average, and their differences hardly beat predicting none (1.15 against 1.26 J/m²). The work functions of 41 faces, nearly all of elements, were 0.31 eV off, and 0.11 eV too low on average. Works between other compounds, and the distance, are unchecked. About a fifth of the library was added after this comparison: most of its magnets, ordered alloys and semimetals, every crystal of over 24 atoms, and those with Pr, Nd or a noble gas.", "properties": {"work of separation": {"bar": "missed, with an error in a change of 1.18 J/m², against a bar of 0.45 and 1.44 for predicting no change", "least_change_taken_as_resolved": "1.45 J/m²"}, "contact potential": {"bar": "missed, with an error in a change of 0.41 eV, against a bar of 0.30 and 0.82 for predicting no change", "least_change_taken_as_resolved": "0.45 eV"}}}, "warnings": ["Nothing tests how far the two crystals would react in time, or whether this interface could be grown. Other faces, endings or oxygen contents can give very different values."], "caution": "Some of these results are doubtful; see the notes after them.", "substrate": {"formula": "HfSi", "space_group": "Pnma", "lattice_lengths_A": [6.853, 3.761, 5.218], "face": "(001)", "cells_in_the_ending": 1, "outer_planes_before_relaxing": "HfSi, HfSi at 1.3 Å, HfSi at 2.6 Å", "on_the_relaxed_bare_face": "each element's outermost atom lies at a depth of 0.0 Å for Si and 0.1 Å for Hf", "bare_work_function_eV": 3.79}, "film": {"formula": "CuTe", "space_group": "Pmmn", "lattice_lengths_A": [3.195, 3.984, 7.101], "face": "(001)", "cells_in_the_ending": 1, "outer_planes_before_relaxing": "Te, Cu at 1.7 Å, Cu at 2.2 Å", "on_the_relaxed_bare_face": "each element's outermost atom lies at a depth of 0.0 Å for Te and 1.7 Å for Cu", "note": "The lattice lengths are the unstrained crystal's, and the bare levels the strained film's.", "bare_work_function_eV": 4.75}, "fit": "4 cells of CuTe(001) on 2 of HfSi(001), with [2-10] along [010], in 51.5 Å² and 72 atoms; the film is strained by +4.1% and −2.7% in the plane and −0.7% along its normal", "values": {"work_of_separation_J_per_m2": 1.67, "shortest_distance_across_A": 2.56, "contact_potential_eV": 0.96}, "standard_errors": {}, "definitions": {"work_of_separation_J_per_m2": "The energy to part the interface into two relaxed slabs, with the film still strained.", "shortest_distance_across_A": "The shortest distance between an atom of the substrate and one of the film.", "contact_potential_eV": "The film's work function less the substrate's, on the bare faces that join."}, "search": ["the learned potential PET-MAD, with D3's dispersion, relaxed 32 placings, and has a work of separation of 1.74 J/m² for this one", "HfSi ends, before relaxing and in one cell of its face, in HfSi, HfSi at 1.3 Å, HfSi at 2.6 Å", "CuTe ends, before relaxing and in one cell of its face, in Te, Cu at 1.7 Å, Cu at 2.2 Å"], "other_endings": [], "bonding": "shortest distance across 2.56 Å (Te–Si, the film's atom first); contacts within 1.17 times their covalent radii and 0.7 Å of both atoms' shortest: Te–Si 3.9 per nm² at 2.56–2.57 Å, Te–Hf 15.5 per nm² at 2.91–3.08 Å", "structure": {"cell_A": [[-7.522, 0.0, 0.0], [-3.761, -6.853, 0.0], [0.0, 0.0, 38.4]], "symbols": "Hf Si Si Hf Hf Si Si Hf Hf Si Si Hf Hf Si Si Hf Hf Si Si Hf Hf Si Si Hf Hf Si Si Hf Hf Si Si Hf Hf Si Si Hf Hf Si Si Hf Te Cu Cu Te Te Cu Cu Te Te Cu Cu Te Te Cu Cu Te Te Cu Cu Te Te Cu Cu Te Te Cu Cu Te Te Cu Cu Te", "substrate_atoms": 40, "positions_from_the_learned_potential_A": [[-6.58, -4.81, 7.03], [-4.7, -6.61, 6.92], [-4.7, -3.1, 7.95], [-6.58, -1.17, 8.17], [-4.7, -5.62, 9.51], [-6.58, -3.69, 9.53], [-6.58, -0.28, 10.72], [-4.7, -2.21, 10.76], [-6.58, -4.63, 12.08], [-4.7, -6.56, 12.15], [-4.7, -3.13, 13.31], [-6.58, -1.2, 13.38], [-4.7, -5.63, 14.68], [-6.58, -3.71, 14.76], [-6.58, -0.26, 15.91], [-4.7, -2.17, 15.93], [-6.58, -4.62, 17.34], [-4.7, -6.55, 17.32], [-4.7, -3.16, 18.4], [-6.58, -1.19, 18.57], [-2.82, -4.81, 7.03], [-8.46, -6.61, 6.92], [-8.46, -3.1, 7.95], [-2.82, -1.17, 8.17], [-8.46, -5.62, 9.51], [-2.82, -3.69, 9.53], [-2.82, -0.28, 10.72], [-8.46, -2.21, 10.76], [-2.82, -4.63, 12.08], [-8.46, -6.56, 12.15], [-8.46, -3.13, 13.31], [-2.82, -1.2, 13.38], [-8.46, -5.63, 14.68], [-2.82, -3.72, 14.77], [-2.82, -0.26, 15.92], [-8.46, -2.17, 15.93], [-2.81, -4.64, 17.38], [-8.46, -6.55, 17.32], [-8.46, -3.16, 18.4], [-2.82, -1.2, 18.6], [-6.66, -0.93, 31.48], [-3.83, -6.07, 29.78], [-8.06, -1.78, 29.36], [-1.49, -0.07, 27.67], [-6.55, -1.03, 24.57], [-4.25, -6.75, 22.78], [-8.21, -2.4, 23.28], [-6.58, -5.54, 20.13], [-7.6, -6.07, 31.48], [-8.53, -4.35, 29.78], [-5.24, -0.06, 29.36], [-9.95, -5.21, 27.67], [-8.35, -4.74, 24.3], [-2.82, -3.65, 23.15], [-9.14, -6.65, 22.63], [-10.35, -5.58, 20.33], [-4.78, -4.35, 31.48], [-5.71, -2.64, 29.78], [-6.18, -5.2, 29.36], [-7.13, -3.5, 27.67], [-4.83, -4.67, 24.33], [-4.91, -2.35, 23.23], [-8.42, -4.44, 21.62], [-8.43, -1.93, 20.69], [-1.96, -2.64, 31.48], [-2.89, -0.93, 29.78], [-3.36, -3.49, 29.36], [-4.31, -1.78, 27.67], [-2.79, -1.15, 24.08], [-6.6, -5.84, 22.76], [-4.74, -4.48, 21.65], [-4.73, -1.94, 20.68]], "relaxed_positions_A": [[-6.58, -4.81, 7.03], [-4.7, -6.61, 6.92], [-4.7, -3.1, 7.95], [-6.58, -1.17, 8.17], [-4.7, -5.62, 9.51], [-6.58, -3.69, 9.53], [-6.58, -0.28, 10.72], [-4.7, -2.21, 10.76], [-6.58, -4.63, 12.08], [-4.7, -6.56, 12.15], [-4.7, -3.13, 13.31], [-6.58, -1.2, 13.38], [-4.71, -5.64, 14.69], [-6.58, -3.71, 14.79], [-6.58, -0.26, 15.94], [-4.7, -2.17, 15.95], [-6.58, -4.61, 17.34], [-4.7, -6.53, 17.38], [-4.7, -3.18, 18.45], [-6.58, -1.19, 18.59], [-2.82, -4.81, 7.03], [-8.46, -6.61, 6.92], [-8.46, -3.1, 7.95], [-2.82, -1.17, 8.17], [-8.46, -5.62, 9.51], [-2.82, -3.69, 9.53], [-2.82, -0.28, 10.72], [-8.46, -2.21, 10.76], [-2.82, -4.63, 12.08], [-8.46, -6.56, 12.15], [-8.46, -3.13, 13.31], [-2.82, -1.2, 13.38], [-8.46, -5.64, 14.69], [-2.82, -3.72, 14.79], [-2.82, -0.26, 15.94], [-8.47, -2.16, 15.95], [-2.81, -4.62, 17.36], [-8.46, -6.53, 17.38], [-8.46, -3.17, 18.46], [-2.82, -1.19, 18.62], [-6.68, -0.98, 31.68], [-3.85, -6.12, 29.98], [-8.08, -1.83, 29.56], [-1.51, -0.12, 27.87], [-6.55, -1.11, 24.6], [-4.34, -6.8, 22.95], [-8.23, -2.44, 23.31], [-6.58, -5.54, 20.18], [-7.62, -6.12, 31.68], [-8.56, -4.4, 29.98], [-5.26, -0.11, 29.56], [-9.97, -5.26, 27.87], [-8.39, -4.76, 24.34], [-2.83, -3.67, 23.21], [-9.13, -6.69, 22.71], [-10.35, -5.57, 20.3], [-4.8, -4.4, 31.68], [-5.73, -2.69, 29.98], [-6.2, -5.25, 29.56], [-7.15, -3.55, 27.87], [-4.82, -4.68, 24.36], [-4.91, -2.39, 23.24], [-8.46, -4.48, 21.66], [-8.44, -1.95, 20.72], [-1.98, -2.69, 31.68], [-2.91, -0.98, 29.98], [-3.38, -3.54, 29.56], [-4.33, -1.83, 27.87], [-2.82, -1.18, 24.11], [-6.64, -5.84, 22.8], [-4.72, -4.54, 21.7], [-4.72, -1.94, 20.7]], "largest_force_eV_per_A": 0.031}, "notes_on_the_results": {"warnings": ["The joined cell has rearranged, moving an atom of Cu in CuTe by 2.6 Å, and another search could end elsewhere.", "In the joined cell, through much of the slab of CuTe, some distances between neighbours have changed by about 0.8 Å beyond any strain, so it may no longer have the structure that is named."]}, "run_times": ["structure search with the learned potential PET-MAD and D3 (72 atoms): 117 s on 16 vCPUs (AMD EPYC).", "r²SCAN+rVV10 relaxation of a slab in our DFT code, 3 runs (32 to 72 atoms): 82 to 306 s each on 16 vCPUs (Intel Xeon).", "r²SCAN+rVV10 single point of a slab in our DFT code, 3 runs (32 to 72 atoms): 59 to 287 s each on 16 vCPUs (Intel Xeon)."]}